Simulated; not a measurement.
{"formula": "YSnF7", "space_group": "P2_1", "property": "Raman spectrum", "method": {"name": "harmonic modes at Γ, from force constants, Born charges and Raman tensors by perturbation theory in r²SCAN, with Placzek's formula for a powder's areas at 532 nm and 300 K, off resonance", "program": "The DFT code, with our own scripts for the modes, their symmetries and their areas", "known_error": "In our tests on 40 insulators, half of 110 measured Raman lines were met within 1.4%, and nine in ten within 7%; the line of largest area was the one that is measured strongest in 8 of 10 crystals (whose spectra we took from memory), and no efficiency was set against a measured one."}, "notes": ["Strongest means of largest area. Widths aren't calculated, and a narrow line may stand taller.", "Only a few kinds of bond are examined in naming a mode's motion, so it may also stretch others.", "Stability away from Γ wasn't calculated.", "The values leave out spin–orbit coupling.", "The remaining notes are on the crystal's structure and ground state.", "A real form can lie above another if it is made at high pressure or temperature. DFT can also misrank two forms, as r²SCAN puts rutile above anatase, and hcp Co above bcc.", "The gap of a halide in r²SCAN is typically 25 to 35% too narrow, by our tests."], "caution": "Some of these results are doubtful; see the notes after them.", "structure": {"cell": {"a": 5.962, "b": 5.681, "c": 8.134, "beta": 102.74}, "sites": [["Y", "2a", 0.1563, 0, 0.1884], ["Sn", "2a", 0.3123, -0.0084, 0.7258], ["F", "2a", 0.0553, 0.2149, 0.706], ["F", "2a", 0.0384, 0.2972, 0.0192], ["F", "2a", 0.1074, 0.7143, 0.708], ["F", "2a", 0.2666, 0.9982, 0.4797], ["F", "2a", 0.3691, 0.991, 0.973], ["F", "2a", 0.4546, 0.7439, 0.2591], ["F", "2a", 0.4339, 0.2673, 0.2674]], "relaxed_in": "r²SCAN", "starting_structure": "a measured one from the Crystallography Open Database"}, "values": {"lines_allowed_by_symmetry": 51, "strongest_line_cm-1": 637, "strongest_line_percent_of_area": 37, "strongest_line_efficiency_1e-9_per_cm_per_sr": 23, "total_efficiency_1e-9_per_cm_per_sr": 63, "lines": [{"frequency_cm-1": 35, "symmetry": "A", "area_percent_of_strongest": null, "kinetic_energy_and_motion": "F 98%"}, {"frequency_cm-1": 38, "symmetry": "B", "area_percent_of_strongest": null, "kinetic_energy_and_motion": "F 97%"}, {"frequency_cm-1": 58, "symmetry": "A", "area_percent_of_strongest": 17, "kinetic_energy_and_motion": "F 88%"}, {"frequency_cm-1": 69, "symmetry": "A", "area_percent_of_strongest": 3, "kinetic_energy_and_motion": "F 44%, Sn 37%, Y 19%"}, {"frequency_cm-1": 79, "symmetry": "B", "area_percent_of_strongest": "<1", "kinetic_energy_and_motion": "F 68%, Sn 28%"}, {"frequency_cm-1": 91, "symmetry": "B", "area_percent_of_strongest": "<1", "kinetic_energy_and_motion": "F 84%"}, {"frequency_cm-1": 122, "symmetry": "A", "area_percent_of_strongest": 1, "kinetic_energy_and_motion": "F 56%, Sn 35%"}, {"frequency_cm-1": 130, "symmetry": "A", "area_percent_of_strongest": 2, "kinetic_energy_and_motion": "F 81%"}, {"frequency_cm-1": 137, "symmetry": "B", "area_percent_of_strongest": "<1", "kinetic_energy_and_motion": "F 88%"}, {"frequency_cm-1": 142, "symmetry": "A", "area_percent_of_strongest": 1, "kinetic_energy_and_motion": "F 74%, Sn 22%"}, {"frequency_cm-1": 157, "symmetry": "A", "area_percent_of_strongest": "<1", "kinetic_energy_and_motion": "F 95%"}, {"frequency_cm-1": 160, "symmetry": "B", "area_percent_of_strongest": 1, "kinetic_energy_and_motion": "F 74%, Y 16%"}, {"frequency_cm-1": 163, "symmetry": "B", "area_percent_of_strongest": "<1", "kinetic_energy_and_motion": "F 79%"}, {"frequency_cm-1": 165, "symmetry": "A", "area_percent_of_strongest": 1, "kinetic_energy_and_motion": "F 79%, Y 17%"}, {"frequency_cm-1": 175, "symmetry": "B", "area_percent_of_strongest": "<1", "kinetic_energy_and_motion": "F 91%"}, {"frequency_cm-1": 175, "symmetry": "A", "area_percent_of_strongest": "<1", "kinetic_energy_and_motion": "F 85%"}, {"frequency_cm-1": 178, "symmetry": "B", "area_percent_of_strongest": "<1", "kinetic_energy_and_motion": "F 88%"}, {"frequency_cm-1": 180, "symmetry": "A", "area_percent_of_strongest": 1, "kinetic_energy_and_motion": "F 49%, Y 46%"}, {"frequency_cm-1": 187, "symmetry": "B", "area_percent_of_strongest": "<1", "kinetic_energy_and_motion": "Y 50%, F 40%"}, {"frequency_cm-1": 194, "symmetry": "A", "area_percent_of_strongest": 2, "kinetic_energy_and_motion": "F 74%, Y 17%"}, {"frequency_cm-1": 195, "symmetry": "B", "area_percent_of_strongest": 1, "kinetic_energy_and_motion": "F 65%, Y 30%"}, {"frequency_cm-1": 197, "symmetry": "A", "area_percent_of_strongest": 3, "kinetic_energy_and_motion": "F 89%"}, {"frequency_cm-1": 212, "symmetry": "A", "area_percent_of_strongest": 8, "kinetic_energy_and_motion": "F 67%, Y 31%"}, {"frequency_cm-1": 216, "symmetry": "B", "area_percent_of_strongest": 2, "kinetic_energy_and_motion": "F 70%, Y 29%"}, {"frequency_cm-1": 227, "symmetry": "B", "area_percent_of_strongest": "<1", "kinetic_energy_and_motion": "F 93%"}, {"frequency_cm-1": 237, "symmetry": "A", "area_percent_of_strongest": 5, "kinetic_energy_and_motion": "F 93%"}, {"frequency_cm-1": 242, "symmetry": "B", "area_percent_of_strongest": 2, "kinetic_energy_and_motion": "F 82%, Sn 17%"}, {"frequency_cm-1": 252, "symmetry": "A", "area_percent_of_strongest": 2, "kinetic_energy_and_motion": "F 50%, Sn 36%"}, {"frequency_cm-1": 260, "symmetry": "B", "area_percent_of_strongest": 1, "kinetic_energy_and_motion": "F 64%, Sn 20%, Y 15%"}, {"frequency_cm-1": 268, "symmetry": "B", "area_percent_of_strongest": 5, "kinetic_energy_and_motion": "F 80%"}, {"frequency_cm-1": 274, "symmetry": "B", "area_percent_of_strongest": 3, "kinetic_energy_and_motion": "F 61%, Sn 20%, Y 19%"}, {"frequency_cm-1": 276, "symmetry": "A", "area_percent_of_strongest": 12, "kinetic_energy_and_motion": "F 90%"}, {"frequency_cm-1": 293, "symmetry": "A", "area_percent_of_strongest": 6, "kinetic_energy_and_motion": "F 79%"}, {"frequency_cm-1": 297, "symmetry": "B", "area_percent_of_strongest": 4, "kinetic_energy_and_motion": "F 55%, Y 29%, Sn 16%"}, {"frequency_cm-1": 297, "symmetry": "A", "area_percent_of_strongest": 4, "kinetic_energy_and_motion": "F 74%"}, {"frequency_cm-1": 323, "symmetry": "B", "area_percent_of_strongest": 1, "kinetic_energy_and_motion": "F 98%"}, {"frequency_cm-1": 326, "symmetry": "A", "area_percent_of_strongest": 6, "kinetic_energy_and_motion": "F 57%, Y 32%"}, {"frequency_cm-1": 426, "symmetry": "A", "area_percent_of_strongest": "<1", "kinetic_energy_and_motion": "F 93%"}, {"frequency_cm-1": 456, "symmetry": "B", "area_percent_of_strongest": 3, "kinetic_energy_and_motion": "F 94%"}, {"frequency_cm-1": 461, "symmetry": "A", "area_percent_of_strongest": 20, "kinetic_energy_and_motion": "F 99%; stretches Sn–F"}, {"frequency_cm-1": 475, "symmetry": "B", "area_percent_of_strongest": 25, "kinetic_energy_and_motion": "F 99%; stretches Sn–F"}, {"frequency_cm-1": 478, "symmetry": "A", "area_percent_of_strongest": 4, "kinetic_energy_and_motion": "F 99%; stretches Sn–F"}, {"frequency_cm-1": 542, "symmetry": "A", "area_percent_of_strongest": 3, "kinetic_energy_and_motion": "F 85%, Sn 15%; stretches Sn–F"}, {"frequency_cm-1": 542, "symmetry": "B", "area_percent_of_strongest": 2, "kinetic_energy_and_motion": "F 85%, Sn 15%; stretches Sn–F"}, {"frequency_cm-1": 557, "symmetry": "B", "area_percent_of_strongest": 2, "kinetic_energy_and_motion": "F 86%; stretches Sn–F"}, {"frequency_cm-1": 559, "symmetry": "A", "area_percent_of_strongest": 7, "kinetic_energy_and_motion": "F 84%, Sn 16%; stretches Sn–F"}, {"frequency_cm-1": 563, "symmetry": "B", "area_percent_of_strongest": 1, "kinetic_energy_and_motion": "F 85%, Sn 15%; stretches Sn–F"}, {"frequency_cm-1": 570, "symmetry": "A", "area_percent_of_strongest": 2, "kinetic_energy_and_motion": "F 81%, Sn 19%; stretches Sn–F"}, {"frequency_cm-1": 590, "symmetry": "B", "area_percent_of_strongest": "<1", "kinetic_energy_and_motion": "F 96%; stretches Sn–F"}, {"frequency_cm-1": 619, "symmetry": "B", "area_percent_of_strongest": 1, "kinetic_energy_and_motion": "F 99%; stretches Sn–F"}, {"frequency_cm-1": 637, "symmetry": "A", "area_percent_of_strongest": 100, "kinetic_energy_and_motion": "F 99%; stretches Sn–F"}], "optical_modes_by_where_symmetry_allows_them": {"Raman and infrared": "26A + 25B"}, "mean_electronic_permittivity": 2.16}, "ground_state": {"method": "r²SCAN", "program": "dft", "energy_above_hull_meV_per_atom": 8, "magnetic_order": "none"}, "notes_on_the_results": {"notes": ["Its lines under 50 cm⁻¹ aren't counted among the strongest, in the shares or in the efficiencies. They lie close to the laser's own line, and their areas go nearly as the inverse square of an unsure frequency. As calculated, and in percent of the strongest line above 50 cm⁻¹, those areas are 18 at 35 and under 1 at 38 cm⁻¹.", "In the vibration at 637 cm⁻¹, with the largest move of an atom taken as 0.1 Å, the first-order changes of length include +0.05 to +0.10 Å for Sn–F (1.96 to 1.98 Å long, and changing most at 1.97) and −0.10 to +0.01 Å for Y–F (2.16 to 2.38 Å long, and changing most at 2.23).", "For the three strongest lines above 50 cm⁻¹, the sites with at least 15% of the kinetic energy are: F7 (28%), F4 (26%) and F6 (16%) in the A line at 637 cm⁻¹; F3 (32%), F6 (27%), F1 (21%) and F7 (18%) in the B line at 475 cm⁻¹; F4 (29%), F5 (27%), F6 (23%) and F3 (16%) in the A line at 461 cm⁻¹. An element's sites are numbered in the structure's order.", "Polar modes are given at their transverse frequencies, with only the Raman area that is scattered within about 15 cm⁻¹ of those. Their longitudinal and oblique waves scatter at other frequencies, up to 646 cm⁻¹, and are left out of the lines, the total and the shares.", "The remaining notes are on the crystal's structure and ground state.", "The crystal lies 8 meV per atom above another structure of this formula, one from the Materials Project in space group P2_1/c."]}, "run_times": {"this_property": ["r²SCAN DFPT Γ-point phonons, permittivity and Born charges with their ground state (18 atoms, 36 k-points, further k-points of its own for the field's response): 63 s on 16 vCPUs (AMD EPYC).", "r²SCAN DFPT Raman tensors and χ⁽²⁾ with their ground state (18 atoms, 18 k-points, 48-point k-mesh for the density and further k-points of its own for the field's response): 39 s on 16 vCPUs (AMD EPYC).", "Together these used 27 vCPU-minutes."]}}